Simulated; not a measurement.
{"formula": "Sr2InRuO6", "space_group": "P2_1/c", "property": "infrared spectrum", "method": {"name": "r²SCAN, from the harmonic vibrations at Γ and the Born charges, with those charges from Berry phases, and with the electronic permittivity in HSE06", "program": "dft", "known_error": "In our tests of r²SCAN on 200 measured infrared and Raman lines of 41 crystals, half of the frequencies were within 1.6% and nine in ten within 7%, soft ones worst, but no intensity was compared with a measurement; none of those tests was on a magnet."}, "notes": ["In our tests HSE06's electronic permittivity was 5% below the measured one in MnO, and 7 to 25% below PBEsol+U's in four oxides.", "By symmetry, the optical modes are 12Ag + 12Bg, seen in Raman spectra alone; and 17Au + 16Bu, seen in infrared spectra alone.", "Only a few kinds of bond are examined in naming a mode's motion, so it may also stretch others.", "The magnetic order has less symmetry than the atoms, and the modes are averaged over its domains, so any splitting that it causes is left out.", "The lines are at their harmonic, transverse frequencies. Stability away from Γ wasn't calculated. Intensities are areas, averaged over directions and for a mole of the formula as it's written. A relative one has the largest as 100, and is null where symmetry forbids the line. Brackets give the direction of the field that is absorbed. Only the main shares of the kinetic energy are given.", "The remaining notes are on the crystal's structure and ground state.", "r²SCAN can choose the wrong magnetic order, or give one to a crystal that really has none."], "caution": "Some of these results are doubtful; see the notes after them.", "structure": {"cell": {"a": 5.689, "b": 5.7, "c": 9.83, "beta": 125.15}, "sites": [["Sr", "4e", 0.2563, 0.0308, 0.7503], ["In", "2a", 0, 0, 0], ["Ru", "2d", 0.5, 0, 0.5], ["O", "4e", 0.1938, 0.0133, 0.262], ["O", "4e", 0.2639, 0.7054, 0.0352], ["O", "4e", 0.3333, 0.2274, 0.0365]], "relaxed_in": "r²SCAN", "starting_structure": "a calculated one from the Alexandria database"}, "values": {"infrared_active_lines": 33, "strongest_line_cm-1": 561, "its_intensity_km_per_mol": 1988, "total_intensity_km_per_mol": 11365, "highest_polar_longitudinal_frequency_cm-1": 739, "lines": [{"frequency_cm-1": 93, "symmetry": "Au (∥ b)", "relative_intensity": 0, "raman_active": false, "kinetic_energy": "Sr 68%"}, {"frequency_cm-1": 95, "symmetry": "Ag", "relative_intensity": null, "raman_active": true, "kinetic_energy": "Sr 80%, O 20%"}, {"frequency_cm-1": 106, "symmetry": "Bu (⊥ b)", "relative_intensity": 0, "raman_active": false, "kinetic_energy": "Sr 67%, In 28%"}, {"frequency_cm-1": 111, "symmetry": "Bg", "relative_intensity": null, "raman_active": true, "kinetic_energy": "Sr 89%"}, {"frequency_cm-1": 114, "symmetry": "Au (∥ b)", "relative_intensity": 2, "raman_active": false, "kinetic_energy": "Sr 75%, In 16%"}, {"frequency_cm-1": 119, "symmetry": "Ag", "relative_intensity": null, "raman_active": true, "kinetic_energy": "O 51%, Sr 49%"}, {"frequency_cm-1": 122, "symmetry": "Bu (⊥ b)", "relative_intensity": 1, "raman_active": false, "kinetic_energy": "Ru 39%, In 24%, O 21%"}, {"frequency_cm-1": 128, "symmetry": "Au (∥ b)", "relative_intensity": 0, "raman_active": false, "kinetic_energy": "Sr 31%, In 30%, Ru 27%"}, {"frequency_cm-1": 135, "symmetry": "Bg", "relative_intensity": null, "raman_active": true, "kinetic_energy": "O 65%, Sr 35%"}, {"frequency_cm-1": 138, "symmetry": "Bg", "relative_intensity": null, "raman_active": true, "kinetic_energy": "O 71%, Sr 29%"}, {"frequency_cm-1": 139, "symmetry": "Ag", "relative_intensity": null, "raman_active": true, "kinetic_energy": "Sr 95%"}, {"frequency_cm-1": 141, "symmetry": "Au (∥ b)", "relative_intensity": 1, "raman_active": false, "kinetic_energy": "In 56%, Ru 25%"}, {"frequency_cm-1": 144, "symmetry": "Bu (⊥ b)", "relative_intensity": 8, "raman_active": false, "kinetic_energy": "Sr 60%, In 17%"}, {"frequency_cm-1": 151, "symmetry": "Bg", "relative_intensity": null, "raman_active": true, "kinetic_energy": "Sr 65%, O 35%"}, {"frequency_cm-1": 152, "symmetry": "Au (∥ b)", "relative_intensity": 5, "raman_active": false, "kinetic_energy": "Sr 53%, In 24%"}, {"frequency_cm-1": 155, "symmetry": "Bu (⊥ b)", "relative_intensity": 4, "raman_active": false, "kinetic_energy": "Sr 59%, In 21%"}, {"frequency_cm-1": 162, "symmetry": "Bg", "relative_intensity": null, "raman_active": true, "kinetic_energy": "Sr 70%, O 30%"}, {"frequency_cm-1": 174, "symmetry": "Ag", "relative_intensity": null, "raman_active": true, "kinetic_energy": "Sr 64%, O 36%"}, {"frequency_cm-1": 202, "symmetry": "Au (∥ b)", "relative_intensity": 28, "raman_active": false, "kinetic_energy": "O 41%, In 39%, Ru 18%"}, {"frequency_cm-1": 210, "symmetry": "Bu (⊥ b)", "relative_intensity": 24, "raman_active": false, "kinetic_energy": "In 52%, O 38%"}, {"frequency_cm-1": 213, "symmetry": "Ag", "relative_intensity": null, "raman_active": true, "kinetic_energy": "O 96%"}, {"frequency_cm-1": 215, "symmetry": "Bu (⊥ b)", "relative_intensity": 39, "raman_active": false, "kinetic_energy": "In 45%, O 44%"}, {"frequency_cm-1": 222, "symmetry": "Au (∥ b)", "relative_intensity": 11, "raman_active": false, "kinetic_energy": "O 44%, In 32%, Ru 24%"}, {"frequency_cm-1": 226, "symmetry": "Au (∥ b)", "relative_intensity": 0, "raman_active": false, "kinetic_energy": "O 55%, In 31%"}, {"frequency_cm-1": 227, "symmetry": "Bu (⊥ b)", "relative_intensity": 14, "raman_active": false, "kinetic_energy": "O 36%, In 34%, Ru 22%"}, {"frequency_cm-1": 249, "symmetry": "Ag", "relative_intensity": null, "raman_active": true, "kinetic_energy": "O 94%"}, {"frequency_cm-1": 261, "symmetry": "Au (∥ b)", "relative_intensity": 0, "raman_active": false, "kinetic_energy": "O 79%"}, {"frequency_cm-1": 272, "symmetry": "Au (∥ b)", "relative_intensity": 1, "raman_active": false, "kinetic_energy": "O 62%, Ru 19%"}, {"frequency_cm-1": 276, "symmetry": "Bg", "relative_intensity": null, "raman_active": true, "kinetic_energy": "O 90%"}, {"frequency_cm-1": 277, "symmetry": "Bu (⊥ b)", "relative_intensity": 3, "raman_active": false, "kinetic_energy": "O 84%"}, {"frequency_cm-1": 284, "symmetry": "Bu (⊥ b)", "relative_intensity": 1, "raman_active": false, "kinetic_energy": "O 78%, Ru 16%"}, {"frequency_cm-1": 314, "symmetry": "Ag", "relative_intensity": null, "raman_active": true, "kinetic_energy": "O 99%"}, {"frequency_cm-1": 323, "symmetry": "Au (∥ b)", "relative_intensity": 9, "raman_active": false, "kinetic_energy": "O 86%"}, {"frequency_cm-1": 339, "symmetry": "Au (∥ b)", "relative_intensity": 26, "raman_active": false, "kinetic_energy": "Ru 47%, O 44%"}, {"frequency_cm-1": 341, "symmetry": "Bu (⊥ b)", "relative_intensity": 9, "raman_active": false, "kinetic_energy": "O 61%, Ru 29%"}, {"frequency_cm-1": 348, "symmetry": "Bg", "relative_intensity": null, "raman_active": true, "kinetic_energy": "O 98%"}, {"frequency_cm-1": 351, "symmetry": "Bu (⊥ b)", "relative_intensity": 24, "raman_active": false, "kinetic_energy": "O 71%, Ru 25%"}, {"frequency_cm-1": 364, "symmetry": "Bu (⊥ b)", "relative_intensity": 51, "raman_active": false, "kinetic_energy": "O 61%, Ru 34%"}, {"frequency_cm-1": 373, "symmetry": "Bu (⊥ b)", "relative_intensity": 13, "raman_active": false, "kinetic_energy": "O 64%, Ru 30%"}, {"frequency_cm-1": 375, "symmetry": "Bg", "relative_intensity": null, "raman_active": true, "kinetic_energy": "O 99%"}, {"frequency_cm-1": 393, "symmetry": "Ag", "relative_intensity": null, "raman_active": true, "kinetic_energy": "O 100%"}, {"frequency_cm-1": 394, "symmetry": "Au (∥ b)", "relative_intensity": 0, "raman_active": false, "kinetic_energy": "O 71%, Ru 23%"}, {"frequency_cm-1": 400, "symmetry": "Ag", "relative_intensity": null, "raman_active": true, "kinetic_energy": "O 100%"}, {"frequency_cm-1": 426, "symmetry": "Bg", "relative_intensity": null, "raman_active": true, "kinetic_energy": "O 100%"}, {"frequency_cm-1": 430, "symmetry": "Au (∥ b)", "relative_intensity": 3, "raman_active": false, "kinetic_energy": "O 81%"}, {"frequency_cm-1": 528, "symmetry": "Ag", "relative_intensity": null, "raman_active": true, "kinetic_energy": "O 100%", "motion": "stretches Ru–O"}, {"frequency_cm-1": 529, "symmetry": "Bg", "relative_intensity": null, "raman_active": true, "kinetic_energy": "O 100%", "motion": "stretches Ru–O"}, {"frequency_cm-1": 536, "symmetry": "Ag", "relative_intensity": null, "raman_active": true, "kinetic_energy": "O 100%", "motion": "stretches Ru–O"}, {"frequency_cm-1": 557, "symmetry": "Bu (⊥ b)", "relative_intensity": 1, "raman_active": false, "kinetic_energy": "O 92%", "motion": "stretches Ru–O"}, {"frequency_cm-1": 561, "symmetry": "Au (∥ b)", "relative_intensity": 100, "raman_active": false, "kinetic_energy": "O 93%", "motion": "stretches Ru–O"}, {"frequency_cm-1": 572, "symmetry": "Au (∥ b)", "relative_intensity": 2, "raman_active": false, "kinetic_energy": "O 92%", "motion": "stretches Ru–O"}, {"frequency_cm-1": 573, "symmetry": "Bu (⊥ b)", "relative_intensity": 99, "raman_active": false, "kinetic_energy": "O 93%", "motion": "stretches Ru–O"}, {"frequency_cm-1": 579, "symmetry": "Bu (⊥ b)", "relative_intensity": 88, "raman_active": false, "kinetic_energy": "O 94%", "motion": "stretches Ru–O"}, {"frequency_cm-1": 583, "symmetry": "Au (∥ b)", "relative_intensity": 0, "raman_active": false, "kinetic_energy": "O 88%", "motion": "stretches Ru–O"}, {"frequency_cm-1": 688, "symmetry": "Bg", "relative_intensity": null, "raman_active": true, "kinetic_energy": "O 99%", "motion": "stretches Ru–O"}, {"frequency_cm-1": 725, "symmetry": "Bg", "relative_intensity": null, "raman_active": true, "kinetic_energy": "O 100%", "motion": "stretches Ru–O"}, {"frequency_cm-1": 753, "symmetry": "Ag", "relative_intensity": null, "raman_active": true, "kinetic_energy": "O 100%", "motion": "stretches Ru–O"}]}, "ground_state": {"method": "r²SCAN", "program": "dft", "energy_above_hull_meV_per_atom": 0, "magnetic_order": "antiferromagnetic"}, "notes_on_the_results": {"notes": ["The second strongest line, at 573 cm⁻¹, is 99% as strong as the strongest, so a small error could make them change places.", "The Born charges, as means over directions and each element's atoms, are 2.51 for Sr, 4.64 for In, 6.01 for Ru and −2.61 for O. A line's dipole needn't follow from the mean Born charges, since their principal values run from −4.48 to −1.60 for O.", "The remaining notes are on the crystal's structure and ground state.", "Without a U, the gap in r²SCAN of a compound with moments on an open d shell can be several times too narrow.", "The ground state leaves out spin–orbit coupling, which is strong on Ru, and can change or remove the moments, and with them the order and any gap."]}, "run_times": {"this_property": ["r²SCAN finite-difference Γ-point phonons with their ground state (40 atoms, 48 k-points, spin-polarised): 42 min on 16 vCPUs (AMD EPYC).", "r²SCAN single point with Berry-phase polarisation, 61 runs (40 atoms, 5×5×5 k-mesh, spin-polarised): 52 s to 3.4 min each on 16 vCPUs (AMD EPYC), summing to 2.6 h.", "HSE06 single point (40 atoms, 16 k-points, spin-polarised): 51 s on 16 vCPUs (AMD EPYC).", "HSE06 DFPT permittivity and Born charges with their ground state (40 atoms, 16 k-points, further k-points of its own for the field's response, spin-polarised): 22 min on 32 vCPUs (AMD EPYC).", "Together these used 65 vCPU-hours."]}}